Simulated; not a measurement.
{"formula": "AgAlSe2", "space_group": "P4_2/m", "property": "phonon spectrum", "method": {"name": "harmonic phonons by finite displacements in r²SCAN+rVV10", "program": "The DFT code for the forces and phonopy 4.13 for the interpolation, with our own scripts for the force constants and sums", "known_error": "In our tests of r²SCAN on insulators without moments, the highest optical frequency at Γ, without any longitudinal shift, was typically 1.3% from the measured one (91 crystals) and the entropy at 298 K 1.2% (62), with nine in ten within about 6 and 4%, but one soft polar mode was 30% too low."}, "notes": ["The force constants are from frozen waves at 6 distinct wavevectors, on a superlattice that is at least 12 Å across.", "The LO–TO splitting is from Born charges and ε∞ found by perturbation theory with r²SCAN.", "The sums over the modes are given whether or not the crystal survives to each temperature, and leave out anharmonicity and thermal expansion.", "An instability between the calculated wavevectors could be missed, as could a weak one to a uniform strain.", "The Debye temperature is that of a Debye spectrum with the same mean frequency, and can lie far from the usual one, which rests on the sound waves.", "The dispersion's lines are in the reciprocal axes of the conventional cell, and run from Γ up to the wave that doubles the primitive cell. A point with * is interpolated, which is least sure for the lowest branches, and can make a real mode imaginary. At ζ = 0 the longitudinal modes have their shift for that direction.", "The remaining notes are on the crystal's structure and ground state.", "r²SCAN+rVV10 puts Cu's and Ag's filled d levels too high, so such a compound's gap is typically 0.6 to 1.1 eV too narrow, and can close."], "values": {"has_imaginary_modes": false, "highest_frequency_cm-1": 438, "optical_frequencies_at_gamma_cm-1": [30, 41, 41, 45, 88, 88, 89, 89, 155, 163, 172, 177, 204, 230, 230, 287, 287, 318, 369, 369, 438], "frequencies_at_zone_boundary_cm-1": {"M": [15, 28, 28, 28, 38, 49, 58, 61, 61, 96, 96, 167, 168, 173, 173, 203, 226, 231, 287, 287, 318, 381, 381, 432], "X": [16, 25, 28, 39, 40, 41, 60, 66, 89, 89, 96, 156, 167, 168, 170, 203, 233, 233, 287, 287, 318, 366, 385, 431], "Z": [17, 17, 34, 34, 36, 36, 71, 71, 103, 103, 109, 109, 165, 165, 196, 196, 230, 230, 293, 293, 364, 364, 407, 407], "R": [22, 33, 34, 41, 42, 61, 62, 74, 79, 105, 105, 108, 158, 170, 195, 196, 232, 233, 293, 294, 369, 375, 387, 392], "A": [23, 23, 33, 33, 53, 53, 64, 64, 84, 84, 104, 104, 176, 176, 196, 196, 229, 229, 294, 294, 381, 381, 385, 385]}, "dispersion_cm-1": {"(ζ, 0, 0)": {"ζ = 0": [0, 0, 0, 30, 41, 42, 45, 88, 88, 89, 89, 155, 163, 172, 177, 204, 230, 232, 287, 287, 318, 369, 384, 438], "ζ = 1/8*": [5, 9, 15, 30, 41, 42, 44, 86, 88, 89, 90, 156, 163, 172, 176, 204, 231, 232, 287, 287, 318, 368, 384, 437], "ζ = 1/4*": [10, 17, 29, 29, 42, 42, 45, 81, 88, 89, 93, 156, 164, 171, 173, 204, 232, 232, 287, 287, 318, 367, 385, 435], "ζ = 3/8*": [14, 23, 28, 37, 41, 42, 52, 73, 88, 89, 95, 156, 165, 170, 170, 203, 232, 233, 287, 287, 318, 366, 385, 432], "ζ = 1/2": [16, 25, 28, 39, 40, 41, 60, 66, 89, 89, 96, 156, 167, 168, 170, 203, 233, 233, 287, 287, 318, 366, 385, 431]}, "(ζ, ζ, 0)": {"ζ = 0": [0, 0, 0, 30, 41, 42, 45, 88, 88, 89, 89, 155, 163, 172, 177, 204, 230, 232, 287, 287, 318, 369, 384, 438], "ζ = 1/8*": [8, 10, 22, 29, 41, 43, 43, 85, 87, 90, 91, 156, 163, 171, 175, 204, 231, 232, 287, 287, 318, 370, 383, 436], "ζ = 1/4*": [15, 22, 29, 36, 39, 41, 45, 77, 81, 93, 93, 160, 165, 170, 173, 204, 230, 233, 287, 287, 318, 373, 381, 433], "ζ = 3/8*": [22, 24, 28, 34, 39, 46, 48, 66, 71, 95, 96, 167, 168, 169, 173, 203, 228, 232, 287, 287, 318, 378, 380, 432], "ζ = 1/2": [15, 28, 28, 28, 38, 49, 58, 61, 61, 96, 96, 167, 168, 173, 173, 203, 226, 231, 287, 287, 318, 381, 381, 432]}, "(0, 0, ζ)": {"ζ = 0": [0, 0, 0, 30, 41, 41, 50, 88, 88, 89, 89, 155, 163, 172, 177, 204, 230, 230, 287, 287, 369, 369, 375, 438], "ζ = 1/8*": [6, 6, 22, 30, 40, 40, 53, 82, 82, 95, 95, 156, 157, 171, 181, 203, 230, 230, 288, 288, 368, 368, 378, 436], "ζ = 1/4*": [12, 12, 31, 33, 39, 39, 67, 76, 76, 99, 99, 144, 159, 170, 187, 202, 230, 230, 290, 290, 366, 366, 385, 429], "ζ = 3/8*": [15, 15, 33, 35, 37, 37, 72, 72, 88, 102, 102, 128, 162, 168, 192, 200, 230, 230, 292, 292, 365, 365, 395, 419], "ζ = 1/2": [17, 17, 34, 34, 36, 36, 71, 71, 103, 103, 109, 109, 165, 165, 196, 196, 230, 230, 293, 293, 364, 364, 407, 407]}}, "density_of_states": {"bin_width_cm-1": 25, "percent_of_modes": [5, 19, 9, 11, 2, 2, 10, 5, 3, 8, 0, 8, 1, 1, 5, 6, 2, 2]}, "mean_frequency_cm-1": 168, "mean_frequency_by_element_cm-1": {"Ag": 75, "Al": 306, "Se": 145}, "debye_temperature_of_the_mean_frequency_K": 322, "widest_gap_cm-1": 54, "branch_groups": [{"branches": 16, "range_cm-1": [0, 204], "kinetic_energy_percent": {"Se": 63, "Ag": 31}}, {"branches": 2, "range_cm-1": [226, 233], "kinetic_energy_percent": {"Ag": 54, "Se": 46}}, {"branches": 2, "range_cm-1": [287, 294], "kinetic_energy_percent": {"Al": 83, "Se": 17}}, {"branches": 4, "range_cm-1": [318, 438], "kinetic_energy_percent": {"Al": 84, "Se": 16}}], "zero_point_energy_meV_per_atom": 31.2, "vibrational_free_energy_meV_per_atom": {"50 K": 29, "100 K": 22, "200 K": -4, "298 K": -41, "600 K": -195, "1000 K": -459}, "vibrational_entropy_J_per_K_mol_atoms": {"50 K": 9.2, "100 K": 18.2, "200 K": 31.3, "298 K": 40.1, "600 K": 56.8, "1000 K": 69.4}, "isochoric_heat_capacity_J_per_K_mol_atoms": {"50 K": 10.3, "100 K": 16.0, "200 K": 21.3, "298 K": 23.1, "600 K": 24.4, "1000 K": 24.8}, "isochoric_specific_heat_at_298_K_J_per_g_K": 0.315, "mean_on_site_force_constant_N_per_m": {"Ag": 72, "Al": 168, "Se": 133}, "rms_displacement_along_one_axis_at_298_K_Å": {"Ag": 0.234, "Al": 0.154, "Se": 0.156}, "rms_displacement_along_one_axis_at_0_K_Å": {"Ag": 0.062, "Al": 0.057, "Se": 0.049}, "rms_displacement_by_axis_at_298_K_Å": {"Ag": {"c": 0.294, "perpendicular to c": 0.198}, "Al": {"c": 0.133, "perpendicular to c": 0.163}, "Se": {"c": 0.155, "perpendicular to c": 0.157}}}, "structure": {"cell": {"a": 6.095, "c": 6.073}, "sites": [["Ag", "2c", 0, 0.5, 0], ["Al", "2e", 0, 0, 0.25], ["Se", "4j", 0.2521, 0.177, 0]], "relaxed_in": "r²SCAN+rVV10", "starting_structure": "a calculated one from the Open Quantum Materials Database"}, "ground_state": {"method": "r²SCAN+rVV10", "program": "dft", "energy_above_hull_meV_per_atom": 97, "magnetic_order": "none"}, "notes_on_the_results": {"notes": ["The optical frequencies at Γ are without the shift of the longitudinal modes, which takes none above the highest.", "The zone's boundary is listed only where a wave doubles the cell. The softest mode there has 53% of its kinetic energy on Ag and 47% on Se, and moves the atoms mostly perpendicular to c. Ag moves furthest.", "The remaining notes are on the crystal's structure and ground state.", "The crystal lies 97 meV per atom above another structure of this formula, a measured one (COD 1509160) in space group I-42d."]}, "run_times": {"this_property": ["r²SCAN+rVV10 single point (8 atoms, 128 k-points): 11 s on 4 vCPUs (AMD EPYC).", "r²SCAN+rVV10 single point, 38 runs: from 10 s (8 atoms, 128 k-points) to 35 s (16 atoms, 64 k-points) on 16 vCPUs, summing to 13 min.", "r²SCAN DFPT permittivity and Born charges with their ground state (8 atoms, 48 k-points, further k-points of its own for the field's response): 15 s on 16 vCPUs (AMD EPYC).", "phonopy, phonon spectrum and thermal properties from given force constants (8 atoms): 2 s on 4 vCPUs (AMD EPYC).", "phonopy, phonon density of states from given force constants (8 atoms): 2 s on 4 vCPUs (AMD EPYC).", "phonopy, phonon dispersion from given force constants (8 atoms): 1 s on 4 vCPUs (AMD EPYC).", "Together these used 3.4 vCPU-hours."]}}